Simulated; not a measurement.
{"formula": "MnCl2", "space_group": "R-3m", "property": "relaxed structure and ground state", "method": {"name": "optB86b-vdW", "program": "VASP 6.6.1", "in_general": "The crystal is relaxed with density functional theory in VASP, a plane-wave PAW code, using optB86b-vdW, a nonlocal van der Waals functional, with spin. DFT starts from a learned potential's guess (PET-MAD or PET-OMat) where that lies near the starting structure, and from the starting structure too where the guess goes far. A few collinear magnetic orders are tried wherever a moment survives, and the relaxation keeps the starting symmetry unless such an order lowers it. All this is at 0 K, for perfectly ordered crystals, without zero-point energy, spin–orbit coupling or a Hubbard U. VASP gives the energies, forces and stresses, and our own optimiser moves the atoms and the cell, with the stress corrected for the finite cutoff.", "caveats": ["This functional's exchange is a GGA's, which makes a magnetic insulator's gap far too narrow, or closes it. In our test rev-vdW-DF2 gave NiCl₂ 1.0 eV, where HSE06 gave 4.2."]}, "notes": ["This functional's exchange is a GGA's, which makes a magnetic insulator's gap far too narrow, or closes it. In our test rev-vdW-DF2 gave NiCl₂ 1.0 eV, where HSE06 gave 4.2."], "caution": "Some of these results are doubtful; see the notes after them.", "values": {"volume_Å3_per_atom": 22.39, "density_g_per_cm3": 3.11, "formation_energy_eV_per_atom": -1.259, "band_gap_eV": 2.06, "least_direct_gap_eV": 2.06, "magnetic_order": "antiferromagnetic", "net_spin_moment_μB_per_formula_unit": 0.0, "largest_atomic_spin_moment_μB": 4.33}, "structure": {"cell": {"a": 3.647, "c": 17.493}, "sites": [["Mn", "3a", 0, 0, 0], ["Cl", "6c", 0, 0, 0.2535]], "relaxed_in": "optB86b-vdW", "starting_structure": "a calculated one from the Alexandria database", "before_relaxation": {"space_group": "R-3m", "cell": {"a": 3.71, "c": 19.604}, "sites": [["Mn", "3a", 0, 0, 0], ["Cl", "6c", 0, 0, 0.263]]}}, "notes_on_the_results": {"notes": ["Relaxed MnCl₂: space group R-3m, 3 atoms in the primitive cell, 22.39 Å³ per atom, 3.11 g/cm³", "Neighbours: Mn has 6 Cl at 2.53 Å [MnCl₆ octahedron]. Cl has 3 Mn at 2.53 Å. The shortest Mn–Mn distance is 3.65 Å.", "The strongest bonds, judged by their lengths, form layers, and the shortest contact between those is Cl–Cl at 3.69 Å.", "Formation energy: −1.259 eV per atom, from antiferromagnetic γ-Mn (space group I4/mmm, not its usual form) and Cl₂ molecules.", "Magnetism: antiferromagnetic, with no net moment. Spins are opposed in 2/3 of the Mn–Mn pairs at 3.65 Å. The spins form (110) layers 1.8 Å apart, two up and two down. The moments within atomic spheres, whose radii are about 0.4 of each atom's shortest bond and so grow with it, are Mn ±4.33, Cl ±0.03 μB.", "This is the lowest state found from ten collinear starts. On the structure relaxed from parallel spins, rougher runs with fewer k-points give the states these energies in meV per Mn, by the share of Mn–Mn pairs that are opposed: this order (2/3 at 3.67 Å, 1/3 at 6.19 Å and 1/3 at 6.35 Å), −18.8; 2/3 at 3.67 Å, 2/3 at 6.19 Å and 1/3 at 6.35 Å, −18.5; 2/3 at 3.67 Å, 1/3 at 6.19 Å and 2/3 at 6.35 Å, −17.6; 2/3 at 3.67 Å, 2/3 at 6.19 Å and 2/3 at 6.35 Å, −16.5; parallel, 0. With each relaxed and with the full k-points, this state lies 21 meV per Mn below parallel spins. The list leaves out further states, from −2.0 up.", "By our own fit to the orders' energies, the Mn–Mn pairs at 3.67 Å favour opposed spins, yet this order has 1/3 of them parallel. So a non-collinear order, which this search leaves out, is likely to be lower.", "This order shifts atoms by up to 0.03 Å, which is averaged out in the structure above.", "Band gap (optB86b-vdW): 2.06 eV, direct. That is in the zone of the magnetic cell, which is 4 times as large as the crystal's primitive cell and folds its bands."]}, "run_times": {"this_calculation": ["The learned potential PET-OMat, first guess at the structure, which DFT may not use (3 atoms): 12 s on 4 vCPUs (AMD EPYC).", "VASP, optB86b-vdW single point, 14 runs (spin-polarised, light settings): from 15 s (3 atoms, 64 k-points) to 71 s (12 atoms, 32 k-points) on 16 vCPUs, summing to 8.0 min.", "The learned potential PET-OMat, finite-difference Hessian to precondition DFT's relaxation, 7 runs: from 9 s to 13 s (both of those: 3 atoms) on 4 vCPUs (AMD EPYC), summing to 82 s.", "VASP, optB86b-vdW relaxation, 7 runs (spin-polarised): from 79 s (3 atoms, 108 k-points, 3 steps) to 10 min (12 atoms, 128 k-points, 3 steps) on 16 vCPUs, summing to 28 min.", "VASP, optB86b-vdW single point with band energies (12 atoms, 128 k-points, bands at 140 k-points, spin-polarised): 11 min on 16 vCPUs (AMD EPYC).", "Together these used 13 vCPU-hours."]}}